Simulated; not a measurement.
{"formula": "Hf2Co3Si4", "space_group": "Cmce", "property": "electric field gradients and quadrupole couplings", "method": {"name": "r²SCAN", "program": "dft", "known_error": "In our tests on 74 crystals, 83 quadrupole couplings of various elements lay typically 10% from the measured ones, and within 25% four times in five, though small ones can be far off."}, "notes": ["The gradients are for atoms at rest. Vzz is the tensor's principal value of largest size. A coupling is the size of eQVzz/h, for the isotope's tabulated quadrupole moment Q (Stone, IAEA, INDC(NDS)-0833, 2021). A site's number counts its element's sites in the structure's order.", "Spin–orbit coupling is left out, which can move the gradients at and beside Hf. In our tests it moved some heavy elements' by next to nothing, and Bi's in Bi₂Se₃ by over half.", "The remaining notes are on the crystal's structure and ground state.", "r²SCAN puts the magnetic metals Cr, Fe and Co too low in energy beside many of their compounds, so one that has been made can seem unstable, most of all where that element is among its competing phases."], "caution": "Some of these results are doubtful; see the notes after them.", "structure": {"cell": {"a": 5.142, "b": 13.562, "c": 6.727}, "sites": [["Hf", "8f", 0, 0.1056, 0.4003], ["Co", "4a", 0, 0, 0], ["Co", "8e", 0.25, 0.2686, 0.25], ["Si", "8e", 0.25, 0.4374, 0.25], ["Si", "8f", 0, 0.1801, 0.0196]], "relaxed_in": "r²SCAN", "starting_structure": "a calculated one from the Alexandria database"}, "values": {"sites": {"Hf": {"Vzz_1e21_V_per_m2": -16.7, "asymmetry": 0.93, "isotope": "177Hf", "quadrupole_coupling_size_MHz": 1362, "highest_NQR_line_MHz": 265}, "Co1": {"Vzz_1e21_V_per_m2": -3.59, "asymmetry": 0.3, "Vzz_axis": "at 37° to its shortest bond (to Si)", "isotope": "59Co", "quadrupole_coupling_size_MHz": 36.5, "highest_NQR_line_MHz": 7.75}, "Co2": {"Vzz_1e21_V_per_m2": -2.92, "asymmetry": 0.11, "Vzz_axis": "along b (towards a neighbouring Si)", "isotope": "59Co", "quadrupole_coupling_size_MHz": 29.7, "highest_NQR_line_MHz": 6.35}, "Si1": {"Vzz_1e21_V_per_m2": 3.38, "asymmetry": 0.13}, "Si2": {"Vzz_1e21_V_per_m2": -2.2, "asymmetry": 0.52}}}, "ground_state": {"method": "r²SCAN", "program": "dft", "energy_above_hull_meV_per_atom": 4, "magnetic_order": "none"}, "notes_on_the_results": {"notes": ["By Löwdin's projections, Co1's d orbitals hold 8.04 electrons, and dxy + dx²−y² − (dxz + dyz)/2 − dz² is −0.08, with z along the axis of Vzz; Co2's d orbitals hold 8.02 electrons, and dxy + dx²−y² − (dxz + dyz)/2 − dz² is −0.01, with z along the axis of Vzz. These counts move charge from anions to cations, so they compare only between sites with like neighbours, and to about 0.03 electron. A positive imbalance makes Vzz more positive, but uneven p orbitals, which aren't counted, often outweigh it.", "At Hf, Si1 and Si2, a coarser mesh of k-points may change the gradient by up to a quarter, or by 0.04 × 10²¹ V/m² where it is small.", "Where the asymmetry is near 1, Vzz's sign and axis say little."]}, "run_times": {"this_property": ["r²SCAN single point with electric field gradients, 2 runs (18 atoms): 17 s (420 k-points) and 51 s (900 k-points) on 16 vCPUs (Intel Xeon).", "r²SCAN single point (18 atoms, 420 k-points): 44 s on 16 vCPUs (Intel Xeon).", "Together these used 30 vCPU-minutes."]}}